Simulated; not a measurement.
{"formula": "LaPd2Sn2", "space_group": "I4/mmm", "property": "electric field gradients and quadrupole couplings", "method": {"name": "r²SCAN", "program": "our DFT code", "known_error": "In our tests on 74 crystals, 83 quadrupole couplings of various elements lay typically 10% from the measured ones, and within 25% four times in five, though small ones can be far off."}, "notes": ["The gradients are for atoms at rest. Vzz is the tensor's principal value of largest size. A coupling is the size of eQVzz/h, for the isotope's tabulated quadrupole moment Q (Stone, IAEA, INDC(NDS)-0833, 2021).", "Spin–orbit coupling is left out, which can move the gradients at and beside Sn. In our tests it moved some heavy elements' by next to nothing, and Bi's in Bi₂Se₃ by over half.", "The gradient at Pd is what is left of large parts that cancel. In our repeats of gradients over 0.3 × 10²¹ V/m² that passed our other checks, our DFT code's and VASP's sizes differed by over a quarter at 3 of 36 sites of Pd and 12 of 55 of Pt."], "caution": "Some of these results are doubtful; see the notes after them.", "values": {"sites": {"La": {"Vzz_1e21_V_per_m2": -1.8, "asymmetry": 0.0, "Vzz_axis": "along c (towards a neighbouring Sn)", "isotope": "139La", "quadrupole_coupling_size_MHz": 8.95, "highest_NQR_line_MHz": 1.92}, "Pd": {"Vzz_1e21_V_per_m2": 0.95, "asymmetry": 0.0, "isotope": "105Pd", "quadrupole_coupling_size_MHz": 15.2, "highest_NQR_line_MHz": 4.56}, "Sn": {"Vzz_1e21_V_per_m2": 10.4, "asymmetry": 0.0}}}, "structure": {"cell": {"a": 4.656, "c": 10.664}, "sites": [["La", "2a", 0, 0, 0], ["Pd", "4d", 0, 0.5, 0.25], ["Sn", "4e", 0, 0, 0.3677]], "relaxed_in": "r²SCAN", "starting_structure": "a guess, made by putting other elements into another crystal's structure, and relaxing or resizing it with learned potentials"}, "ground_state": {"method": "r²SCAN", "program": "our DFT code", "energy_above_hull_meV_per_atom": 38, "magnetic_order": "none"}, "notes_on_the_results": {"notes": ["At Pd and Sn, a coarser mesh of k-points may change the gradient by up to a quarter, or by 0.04 × 10²¹ V/m² where it is small.", "The remaining notes are on the crystal's structure and ground state.", "The crystal lies 38 meV per atom above another structure of this formula, one built by analogy with a form of CePd₂Sn₂, in space group P4/nmm."]}, "run_times": {"this_property": ["Our DFT code, r²SCAN single point with electric field gradients (5 atoms, 3,888 k-points): 6 s on 16 vCPUs (AMD EPYC).", "Our DFT code, r²SCAN single point with electric field gradients (5 atoms, 1,600 k-points): 24 s on 4 vCPUs (Intel Xeon).", "Together these used 3.2 vCPU-minutes."]}}